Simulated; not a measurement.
{"subject": "Diffusion of one Ni adatom on Cu(110) under 1.5% of biaxial tension", "series": ["Adatoms on Cu(110) under 1.5% of biaxial tension, in which the adatom changes", "Ni adatoms on Cu(110), under strain, in which the biaxial strain changes"], "substrate": "The cell has Cu₈₄ and one adatom, in 10.22 × 10.84 Å at 90°, and is 23.1 Å high. It was cut from the fcc crystal (a = 3.561 Å in r²SCAN+rVV10), with close-packed rows along x, and its lowest 36 atoms are held. The clean slab was relaxed in each semilocal method, also from one random shake, which found nothing lower by over 0.02 eV. No other reconstruction was tried, whatever the real face does.", "method": {"r²SCAN+rVV10": "Plane-wave PAW in the DFT code, with a cutoff of 510 eV (the middle of a smooth one), 3 × 3 k-points centred on Γ, Gaussian smearing of 0.15 eV extrapolated to zero, and a dipole correction. Spin is collinear, with a free moment. Each site and saddle is converged to 0.03 eV/Å on DFT's own forces, and each saddle's DFT curvature along its path is negative or nearly zero, unless a doubt says otherwise. Forces had an SCF tolerance of 1e-6 eV an atom, which is looser than the default. Each energy had the default, and the program's search for lower electronic states.", "PBEsol": "Converged in the same way at its own lattice constant (+0.1%), with a cutoff of 420 eV. Its points began at r²SCAN+rVV10's, and it had no search of its own for other sites or paths.", "RPBE": "Converged in the same way at its own lattice constant (+3.2%), with a cutoff of 420 eV. Its points began at r²SCAN+rVV10's, and it had no search of its own for other sites or paths.", "search": "The learned potential PET-OMat-S v1.0.0, corrected to this case's 21 r²SCAN+rVV10 points, proposed the structures. From 7 unlike places it found 2 sites and traced 4 paths between sites, and 3 exchanges with one surface atom, of which DFT followed the lowest if it came within about 0.6 eV of the hops. Every energy here is DFT's, but which sites a saddle joins, and the stability of each point in other directions, rest on that corrected potential.", "left_out": "The energies have no zero-point or thermal part, and no spin–orbit coupling. The cell is neutral, and the surface has no defects but those named."}, "known_errors": ["No measurement on a strained, capped, alloyed or partly covered metal was compared. Against 87 measured barriers on flat faces, mostly of metals, r²SCAN+rVV10's median error is 26% (0.08 eV), more often too high than too low, which misses our mark of 20%. Between cases that share an adatom or a substrate and differ by over 0.1 eV, it has the right order in 169 of 186 pairs, with a mean error of 47% of the mean difference. The measurements have errors too, and those of different laboratories sometimes differ severalfold. On the 67 that all three have, the median errors are 25% in r²SCAN+rVV10, 26% in PBEsol and 19% in RPBE.", "Against 26 measured adsorption energies of metal atoms, nearly all on metals, r²SCAN+rVV10's median error is 26% (0.53 eV; always guessing the measured median gives 15%), and it binds too strongly in 21. That misses our mark of 10%.", "A harder search from other starts, begun on another potential, was made for 24 random cases of this sort. It changed none of 31 barriers by over 0.03 eV, and 2 more had a value in only one of the searches. Rearranged structures are only met by chance, and it met one over 0.1 eV below the usual search's lowest in 1 of those cases. In one its lowest site was 1.6 eV (20%) higher.", "In 15 random cases on flat metals, two more layers with a finer k-mesh and more vacuum changed barriers by a mean of 0.01 eV (2% of their mean size) and at most 0.03 eV, and adsorption energies by a mean of 0.04 eV (1% or less of their mean size) and at most 0.14 eV. In 1 case the larger cell gave no barrier. In one more the two cells' lowest sites were unlike structures, 2.8 eV apart.", "In 11 random cases on flat metals, a wider cell changed barriers by a mean of 0.01 eV (3% of their mean size) and at most 0.07 eV, and adsorption energies by a mean of 0.04 eV (1% of their mean size) and at most 0.11 eV. In one more the two cells' lowest sites were unlike structures, 1.1 eV apart."], "meanings": "An adsorption energy is from the clean slab and the free atom, and is negative where the atom binds. A barrier for hopping is the highest saddle on the lowest route that was found from the adatom's lowest site to a copy of it, less that site's energy. A structure counts as rearranged, and not as a site, if an atom of the slab has left its place, or if the adatom lies over 2 Å below where it would touch the slab from above (by covalent radii). In an exchange the adatom takes a surface atom's place, and that atom becomes the adatom. Its barrier also counts from the lowest site.", "doubts": ["Some of these results are doubtful; see the notes after them."], "energies_eV": {"barrier for hopping, in the easiest direction": {"r²SCAN+rVV10": 0.308, "PBEsol": 0.358, "RPBE": 0.3}, "barrier for hopping, in any other direction": {"r²SCAN+rVV10": 1.453, "PBEsol": 1.708, "RPBE": 1.392}, "barrier for exchange with a surface atom": {"r²SCAN+rVV10": 0.373, "PBEsol": 0.387, "RPBE": 0.316}, "adsorption energy": {"r²SCAN+rVV10": -3.817, "PBEsol": -4.462, "RPBE": -3.273}, "adsorption energy in the rearranged structure": {"r²SCAN+rVV10": -4.002}}, "agreement_between_methods": ["The barrier for hopping spans 0.058 eV among these 3 methods, or 18% of their mean size.", "The adsorption energy spans 1.189 eV among these 3 methods, or 31% of their mean size.", "Of the easiest hop and exchange, the easiest hop is lower in r²SCAN+rVV10 and PBEsol, while the two lie within 0.02 eV in RPBE.", "They agree on the sign of each energy that more than one of them gives."], "rates_per_second": {"about": "At 25, 100, 250 and 400 °C, for crossing one copy of that saddle from the site that its barrier counts from, by transition-state theory with no tunnelling or recrossing. Every method takes r²SCAN+rVV10's prefactors, which treat the adatom alone, on a held slab, as a quantum harmonic oscillator. The prefactors haven't been checked against measurements, and an error of 0.1 eV in a barrier changes a rate 49-fold at 25 °C and 5.6-fold at 400 °C.", "hopping, in the easiest direction": {"prefactor": "2.7e12, 2.7e12, 2.7e12, 2.7e12 (from vibrations of 3.0, 4.9 and 5.8 THz at the site, and 5.3 and 6.0 THz across the saddle)", "r²SCAN+rVV10": "1.7e7, 1.9e8, 2.9e9, 1.3e10", "PBEsol": "2.4e6, 3.9e7, 9.5e8, 5.6e9", "RPBE": "2.3e7, 2.4e8, 3.4e9, 1.5e10", "fastest_over_slowest": "9.6, 6.1, 3.6, 2.7"}, "hopping, in any other direction": {"prefactor": "3.8e12, 3.8e12, 3.8e12, 3.8e12 (from vibrations of 3.0, 4.9 and 5.8 THz at the site, and 3.9 and 5.7 THz across the saddle)", "r²SCAN+rVV10": "1.1e-12, 9.0e-8, 3.8e-2, 5.0e1", "PBEsol": "5.2e-17, 3.3e-11, 1.3e-4, 6.2e-1", "RPBE": "1.1e-11, 6.0e-7, 1.5e-1, 1.4e2", "fastest_over_slowest": "2.2e5, 1.9e4, 1.1e3, 2.3e2"}, "exchange with a surface atom": {"prefactor": "2.7e12, 2.7e12, 2.7e12, 2.7e12 (assumed to be that for hopping in the easiest direction, so these rates may be tenfold off or more)", "r²SCAN+rVV10": "1.3e6, 2.5e7, 6.8e8, 4.3e9", "PBEsol": "7.7e5, 1.6e7, 5.0e8, 3.4e9", "RPBE": "1.2e7, 1.4e8, 2.4e9, 1.2e10", "fastest_over_slowest": "16, 9.1, 4.8, 3.4"}}, "routes_in_r²SCAN+rVV10": {"barrier for hopping, in the easiest direction": "The route runs along the close-packed rows. On the corrected potential the route has 1 move, of 2.6 Å, and advances by (2.6, 0.0) Å.", "barrier for hopping, in any other direction": "The route runs across the close-packed rows. On the corrected potential the route has 3 moves, of 1.5, 2.3 and 1.5 Å, and advances by (0.0, 3.6) Å.", "barrier for exchange with a surface atom": "On the corrected potential the Cu atom that is pushed out ends 4.4 Å from where the adatom was, across the close-packed rows."}, "sites_and_saddles_in_r²SCAN+rVV10": {"lowest site": {"place": "a hollow of the trough", "nearest_neighbours_A": "1 Cu at 2.30, 3 Cu at 2.44, 1 Cu at 2.45", "height_over_the_clean_slab's_outermost_atom_A": 1.07, "most_displaced_atom_of_the_slab": "Cu, by 0.13 Å", "adatom's_Bader_charge_e": 0.01, "adatom's_Hirshfeld_moment_muB": 0.94, "cell's_moment_muB": 0.99, "change_in_the_work_function_eV": -0.09, "atoms_around_the_adatom_A": "Ni 0.00 0.00 0.00; Cu 0.01 0.00 -2.30; Cu -1.26 -1.81 -1.04; Cu -1.26 1.81 -1.04; Cu 1.28 -1.81 -1.04; Cu 1.28 1.81 -1.04; Cu -2.55 0.00 -2.16; Cu 2.57 0.00 -2.16; Cu -1.27 -1.82 -3.48; Cu -1.27 1.82 -3.48; Cu 1.29 -1.82 -3.48; Cu 1.29 1.82 -3.48"}, "saddle of the hop in the easiest direction": {"energy_over_the_lowest_site_eV": 0.308, "place": "a long bridge, in the trough", "nearest_neighbours_A": "2 Cu at 2.29, 2 Cu at 2.45", "height_over_the_clean_slab's_outermost_atom_A": 1.04, "most_displaced_atom_of_the_slab": "Cu, by 0.22 Å", "adatom's_Bader_charge_e": 0.05, "adatom's_Hirshfeld_moment_muB": 0.97, "cell's_moment_muB": 1.02, "change_in_the_work_function_eV": -0.11, "adatom's_rough_share_of_the_motion_along_the_path": 0.82, "atoms_around_the_adatom_A": "Ni 0.00 0.00 0.00; Cu 0.00 -2.03 -1.06; Cu 0.00 2.03 -1.06; Cu 1.25 0.00 -2.11; Cu -1.25 0.00 -2.11; Cu 2.51 1.81 -1.01; Cu -2.51 -1.81 -1.01; Cu 2.52 -1.81 -1.01; Cu -2.52 1.81 -1.01; Cu 0.00 -1.82 -3.46; Cu 0.00 1.82 -3.46"}, "saddle of the hop in another direction": {"energy_over_the_lowest_site_eV": 1.453, "place": "a short bridge, on a row", "nearest_neighbours_A": "2 Cu at 2.29", "height_over_the_clean_slab's_outermost_atom_A": 1.84, "most_displaced_atom_of_the_slab": "Cu, by 0.08 Å", "adatom's_Bader_charge_e": 0.08, "adatom's_Hirshfeld_moment_muB": 1.19, "cell's_moment_muB": 1.22, "change_in_the_work_function_eV": -0.29, "adatom's_rough_share_of_the_motion_along_the_path": 0.95, "atoms_around_the_adatom_A": "Ni 0.00 0.00 0.00; Cu -1.34 0.00 -1.86; Cu 1.36 0.00 -1.85; Cu 0.01 -1.80 -2.92; Cu 0.01 1.80 -2.92; Cu -1.26 -3.61 -1.84; Cu -1.26 3.62 -1.84; Cu -3.83 0.00 -1.84; Cu 1.29 -3.61 -1.84; Cu 1.30 3.62 -1.84; Cu 3.86 0.00 -1.84"}, "saddle of the exchange": {"energy_over_the_lowest_site_eV": 0.373, "nearest_neighbours_A": "1 Cu at 2.29, 1 Cu at 2.33, 1 Cu at 2.40, 1 Cu at 2.45, 1 Cu at 2.59", "height_over_the_clean_slab's_outermost_atom_A": 0.77, "most_displaced_atom_of_the_slab": "Cu, by 0.92 Å, with its neighbours 1 Ni at 2.33, 1 Cu at 2.34, 1 Cu at 2.35, 1 Cu at 2.56, 1 Cu at 2.59, 1 Cu at 2.73 Å", "adatom's_Bader_charge_e": 0.0, "adatom's_Hirshfeld_moment_muB": 0.9, "cell's_moment_muB": 0.95, "change_in_the_work_function_eV": -0.03, "adatom's_rough_share_of_the_motion_along_the_path": 0.45, "atoms_around_the_adatom_A": "Ni 0.00 0.00 0.00; Cu 0.99 0.42 -2.02; Cu -0.36 -2.27 -0.37; Cu -0.34 2.25 -0.76; Cu -1.57 0.37 -1.85; Cu 2.04 -1.40 -0.74; Cu 2.19 2.13 -0.74; Cu -2.77 -1.47 -0.74; Cu -0.31 -1.47 -3.09; Cu -2.87 2.18 -0.76; Cu -0.32 2.20 -3.19; Cu 1.02 -3.31 -1.96; Cu 3.51 0.34 -1.87; Cu 2.25 -1.45 -3.18"}, "end of the exchange": {"nearest_neighbours_A": "1 Cu at 2.37, 1 Cu at 2.40, 1 Cu at 2.44, 2 Cu at 2.45, 1 Cu at 2.50, 2 Cu at 2.52", "height_over_the_clean_slab's_outermost_atom_A": -0.05, "most_displaced_atom_of_the_slab": "Cu, by 2.38 Å, with its neighbours 1 Cu at 2.31, 1 Ni at 2.40, 1 Cu at 2.44, 1 Cu at 2.47, 1 Cu at 2.50 Å", "place": "in the place of the atom that it pushed out", "adatom's_Bader_charge_e": -0.09, "adatom's_Hirshfeld_moment_muB": 0.0, "change_in_the_work_function_eV": -0.03, "atoms_around_the_adatom_A": "Ni 0.00 0.00 0.00; Cu -0.01 0.02 -2.37; Cu 1.15 -1.78 1.13; Cu -1.27 -1.81 -1.03; Cu 1.26 1.81 -1.06; Cu -1.27 1.81 -1.05; Cu 1.27 -1.80 -1.18; Cu 2.51 0.00 0.09; Cu -2.52 0.01 0.07; Cu -2.56 0.00 -2.34; Cu 2.56 0.02 -2.35; Cu 0.00 3.62 0.05; Cu -0.01 -3.64 0.08"}}, "clean_surface": {"work_function_eV": {"r²SCAN+rVV10": 4.48, "PBEsol": 4.52, "RPBE": 4.22}, "top_layer's_d_band_centre_from_the_Fermi_level_eV": {"r²SCAN+rVV10": {"Cu": -2.39}}}, "free_atom": {"moment_muB": {"r²SCAN+rVV10": 2.0, "PBEsol": 2.0, "RPBE": 2.0}}, "notes_on_the_results": {"doubts": ["The search met a structure in which the atom has gone beneath the surface, or displaced or reacted with its atoms, and which is 0.18 eV lower in r²SCAN+rVV10. So any barriers are those of a metastable adatom. In r²SCAN+rVV10 that structure is the exchange's end."]}, "run_times": ["r²SCAN+rVV10 relaxation of a bulk metal in the DFT code (1 atoms): 8 s on 8 vCPUs (AMD EPYC).", "r²SCAN+rVV10 relaxation of a clean slab (84 atoms): 419 s on 16 vCPUs (AMD EPYC).", "search for sites and paths on the learned potential PET-OMat-S v1.0.0 (85 atoms): 126 s on 8 vCPUs (AMD EPYC).", "r²SCAN+rVV10 single points that steer the search in the DFT code, 4 runs (85 atoms): 28 to 57 s each on one H100.", "search for sites and paths on the learned potential PET-OMat-S v1.0.0, corrected to the DFT points so far, 2 runs (85 atoms): 221 to 359 s each on 8 vCPUs (AMD EPYC, Intel Xeon).", "r²SCAN+rVV10 points that settle a minimum, and its search for lower states, in the DFT code, 2 runs (85 atoms): 50 to 62 s each on one H100.", "r²SCAN+rVV10 points that settle a saddle, and its search for lower states, in the DFT code, 4 runs (85 atoms): 68 to 110 s each on one H100.", "r²SCAN+rVV10 single point of a clean slab, with the search for lower states, in the DFT code (84 atoms): 41 s on one H100.", "r²SCAN+rVV10 states of a free atom in the DFT code (1 atoms): 150 s on 8 vCPUs (AMD EPYC).", "r²SCAN+rVV10 single points for the adatom's vibrations in the DFT code, 3 runs (85 atoms): 70 to 101 s each on one H100.", "PBEsol relaxation of a bulk metal in the DFT code (1 atoms): 7 s on 8 vCPUs (AMD EPYC).", "PBEsol relaxation of a clean slab, 2 runs (84 atoms): 74 to 905 s each on 16 vCPUs (Intel Xeon).", "PBEsol single point of a clean slab, with the search for lower states, in the DFT code (84 atoms): 479 s on 16 vCPUs (AMD EPYC).", "PBEsol states of a free atom in the DFT code (1 atoms): 58 s on 8 vCPUs (AMD EPYC).", "PBEsol points that settle a minimum, and its search for lower states, in the DFT code (85 atoms): 46 s on one H100.", "PBEsol points that settle a saddle, and its search for lower states, in the DFT code, 4 runs (85 atoms): 37 to 51 s each on one H100.", "RPBE relaxation of a bulk metal in the DFT code (1 atoms): 6 s on 8 vCPUs (AMD EPYC).", "RPBE relaxation of a clean slab, 2 runs (84 atoms): 24 to 613 s each on 16 vCPUs (Intel Xeon).", "RPBE single point of a clean slab, with the search for lower states, in the DFT code (84 atoms): 561 s on 16 vCPUs (Intel Xeon).", "RPBE states of a free atom in the DFT code (1 atoms): 18 s on 8 vCPUs (AMD EPYC).", "RPBE points that settle a minimum, and its search for lower states, in the DFT code (85 atoms): 49 s on one H100.", "RPBE points that settle a saddle, and its search for lower states, in the DFT code, 4 runs (85 atoms): 48 to 56 s each on one H100."]}